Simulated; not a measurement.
{"material": "amorphous Hf₀.₆Al₀.₄O₁.₈ on GaN", "family": "amorphous insulators on GaN and silicon carbide", "design": {"channel": "GaN", "host": "Hf", "guest": "Al", "share": 0.4, "nitrogen": 0}, "what": "one periodic stack of amorphous Hf₀.₆Al₀.₄O₁.₈ and GaN(0001), with two interfaces", "formula": "Al16Ga120Hf24H18N120O81", "method": "Quenched from the melt with the learned potential PET-MAD, and partly relaxed in r²SCAN with the channel's inner planes held. The barriers use this stack's line-up, HSE06 edges for the channel, and dielectric-dependent PBE0 edges for the vibrating glass. The channel is two mirrored halves, whose backs are capped with hydrogen and face each other across a gap.", "check_against_measurements": {"summary": "Barriers for holes were compared with 18 photoemission values from three groups, mostly of simple oxides on GaN. A change of insulator within one group's values was 0.63 eV off, against 1.03 eV for predicting no change, but among the metal oxides alone it was hardly better than predicting no change. Barriers for electrons failed the same check (1.6 eV off, no better than no change), and oxynitrides, the interface's own dipole and the other properties are unchecked.", "properties": {"barrier for holes": {"bar": "missed, with an error in a change of 0.63 eV, where 0.5 was allowed and predicting no change gives 1.03", "least_change_taken_as_resolved": "0.65 eV"}}, "failed": {"barrier for electrons": "an error in a change of 1.63 eV, against a bar of 0.50 and 1.60 for predicting no change"}}, "known_limit": "Against 12 measured cases on GaN and SiC, ten of this method's conduction edges were within about 0.8 eV, as often high as low. MgO's was about 3 eV too low, and that of an oxide of Al and Ti 1.5 eV too high. So a change in the barrier for electrons between insulators was no better than predicting none.", "caveats": ["By our own rule, a cell is partly crystallised if its cations' strongest Bragg peak is over half a perfect crystal's. Glassy ones have 0.15 to 0.4 of it, and some lie between.", "The hybrid's gaps of these glasses can miss those of real films by about 2 eV either way. Silica's is 9.9 eV against a measured 8.9 (Afanas'ev and Stesmans, 2000), and MgO's barriers on GaN are 2.3 eV for holes and 0.1 for electrons, against a measured 1.2 and 2.8 (Supardan and colleagues, 2019)."], "against_photoemission": "This very pair wasn't compared. In the check's HfO₂ on GaN, the barrier for holes is 0.31 eV above the median of 2 series of measurements (whose values span 1.3 eV). This design may miss by another amount.", "quench_ps": 13.8, "partly_crystallised": false, "strongest_bragg_peak_of_the_cations": 0.362, "barriers_ev": {"electrons": 2.087, "holes": 1.34}, "r2scan_gap_at_one_k_point_ev": 2.14, "largest_force_left_ev_angstrom": 0.086, "structure_from_learned_potential": {"lattice_angstrom": [[9.567, 5.524, 0.0], [-9.567, 5.524, 0.0], [0.0, 0.0, 46.064]], "sites_fractional": [["Ga", 0.9919, 0.4987, 0.6081], ["Ga", 0.1642, 0.8352, 0.6096], ["Ga", 0.9945, 0.9996, 0.6097], ["Ga", 0.1601, 0.3371, 0.6132], ["Ga", 0.3273, 0.6679, 0.6134], ["Ga", 0.332, 0.1665, 0.6096], ["Ga", 0.51, 0.5011, 0.6094], ["Ga", 0.6622, 0.8313, 0.6097], ["Ga", 0.4933, 0.9958, 0.6053], ["Ga", 0.6611, 0.3289, 0.6076], ["Ga", 0.8309, 0.6713, 0.608], ["Ga", 0.8296, 0.1653, 0.6076], ["N", 0.1623, 0.6665, 0.596], ["N", 0.3288, 0.0012, 0.5941], ["N", 0.1636, 0.1701, 0.5978], ["N", 0.3342, 0.5008, 0.5996], ["N", 0.4936, 0.8268, 0.5955], ["N", 0.4945, 0.3277, 0.594], ["N", 0.6656, 0.669, 0.5939], ["N", 0.8302, 0.9986, 0.595], ["N", 0.6636, 0.1638, 0.5937], ["N", 0.8258, 0.5002, 0.5948], ["N", 0.9994, 0.837, 0.595], ["N", 0.9967, 0.3335, 0.595], ["Ga", 0.167, 0.6672, 0.5534], ["Ga", 0.3321, 0.0004, 0.5523], ["Ga", 0.1664, 0.1677, 0.554], ["Ga", 0.3333, 0.5002, 0.5547], ["Ga", 0.4989, 0.831, 0.553], ["Ga", 0.499, 0.3324, 0.5523], ["Ga", 0.6667, 0.667, 0.5523], ["Ga", 0.8329, 0.9992, 0.5528], ["Ga", 0.6668, 0.1667, 0.5519], ["Ga", 0.8324, 0.5001, 0.5526], ["Ga", 0.0003, 0.834, 0.5528], ["Ga", 0.0001, 0.3334, 0.5528], ["N", 0.0, 0.5, 0.5388], ["N", 0.1667, 0.8333, 0.5388], ["N", 0.0, 0.0, 0.5388], ["N", 0.1667, 0.3333, 0.5388], ["N", 0.3333, 0.6667, 0.5388], ["N", 0.3333, 0.1667, 0.5388], ["N", 0.5, 0.5, 0.5388], ["N", 0.6667, 0.8333, 0.5388], ["N", 0.5, 0.0, 0.5388], ["N", 0.6667, 0.3333, 0.5388], ["N", 0.8333, 0.6667, 0.5388], ["N", 0.8333, 0.1667, 0.5388], ["Ga", 0.0, 0.5, 0.4963], ["Ga", 0.1667, 0.8333, 0.4963], ["Ga", 0.0, 0.0, 0.4963], ["Ga", 0.1667, 0.3333, 0.4963], ["Ga", 0.3333, 0.6667, 0.4963], ["Ga", 0.3333, 0.1667, 0.4963], ["Ga", 0.5, 0.5, 0.4963], ["Ga", 0.6667, 0.8333, 0.4963], ["Ga", 0.5, 0.0, 0.4963], ["Ga", 0.6667, 0.3333, 0.4963], ["Ga", 0.8333, 0.6667, 0.4963], ["Ga", 0.8333, 0.1667, 0.4963], ["N", 0.1667, 0.6667, 0.4824], ["N", 0.3333, 1.0, 0.4824], ["N", 0.1667, 0.1667, 0.4824], ["N", 0.3333, 0.5, 0.4824], ["N", 0.5, 0.8333, 0.4824], ["N", 0.5, 0.3333, 0.4824], ["N", 0.6667, 0.6667, 0.4824], ["N", 0.8333, 1.0, 0.4824], ["N", 0.6667, 0.1667, 0.4824], ["N", 0.8333, 0.5, 0.4824], ["N", 0.0, 0.8333, 0.4824], ["N", 1.0, 0.3333, 0.4824], ["Ga", 0.1667, 0.6667, 0.44], ["Ga", 0.3333, 1.0, 0.44], ["Ga", 0.1667, 0.1667, 0.44], ["Ga", 0.3333, 0.5, 0.44], ["Ga", 0.5, 0.8333, 0.44], ["Ga", 0.5, 0.3333, 0.44], ["Ga", 0.6667, 0.6667, 0.44], ["Ga", 0.8333, 1.0, 0.44], ["Ga", 0.6667, 0.1667, 0.44], ["Ga", 0.8333, 0.5, 0.44], ["Ga", 0.0, 0.8333, 0.44], ["Ga", 1.0, 0.3333, 0.44], ["N", 0.0, 0.5, 0.4261], ["N", 0.1667, 0.8333, 0.4261], ["N", 0.0, 0.0, 0.4261], ["N", 0.1667, 0.3333, 0.4261], ["N", 0.3333, 0.6667, 0.4261], ["N", 0.3333, 0.1667, 0.4261], ["N", 0.5, 0.5, 0.4261], ["N", 0.6667, 0.8333, 0.4261], ["N", 0.5, 0.0, 0.4261], ["N", 0.6667, 0.3333, 0.4261], ["N", 0.8333, 0.6667, 0.4261], ["N", 0.8333, 0.1667, 0.4261], ["Ga", 0.0, 0.5, 0.3836], ["Ga", 0.1667, 0.8333, 0.3836], ["Ga", 0.0, 0.0, 0.3836], ["Ga", 0.1667, 0.3333, 0.3836], ["Ga", 0.3333, 0.6667, 0.3836], ["Ga", 0.3333, 0.1667, 0.3836], ["Ga", 0.5, 0.5, 0.3836], ["Ga", 0.6667, 0.8333, 0.3836], ["Ga", 0.5, 0.0, 0.3836], ["Ga", 0.6667, 0.3333, 0.3836], ["Ga", 0.8333, 0.6667, 0.3836], ["Ga", 0.8333, 0.1667, 0.3836], ["N", 0.1667, 0.6667, 0.3697], ["N", 0.3333, 1.0, 0.3697], ["N", 0.1667, 0.1667, 0.3697], ["N", 0.3333, 0.5, 0.3697], ["N", 0.5, 0.8333, 0.3697], ["N", 0.5, 0.3333, 0.3697], ["N", 0.6667, 0.6667, 0.3697], ["N", 0.8333, 1.0, 0.3697], ["N", 0.6667, 0.1667, 0.3697], ["N", 0.8333, 0.5, 0.3697], ["N", 0.0, 0.8333, 0.3697], ["N", 1.0, 0.3333, 0.3697], ["H", 0.3333, 1.0, 0.3475], ["H", 0.1667, 0.1667, 0.3475], ["H", 0.3333, 0.5, 0.3475], ["H", 0.5, 0.8333, 0.3475], ["H", 0.6667, 0.6667, 0.3475], ["H", 0.6667, 0.1667, 0.3475], ["H", 0.8333, 0.5, 0.3475], ["H", 0.0, 0.8333, 0.3475], ["H", 1.0, 0.3333, 0.3475], ["Ga", 0.0018, 0.501, 0.0013], ["Ga", 0.1703, 0.8304, 0.0017], ["Ga", 0.993, 0.989, 0.0], ["Ga", 0.1687, 0.335, 0.0014], ["Ga", 0.3325, 0.665, 0.0001], ["Ga", 0.3298, 0.1647, 0.0004], ["Ga", 0.5016, 0.5019, 0.001], ["Ga", 0.6664, 0.8328, 0.9995], ["Ga", 0.5039, 0.0044, 0.9992], ["Ga", 0.6695, 0.3355, 0.001], ["Ga", 0.8277, 0.6626, 0.0008], ["Ga", 0.8376, 0.1655, 0.0007], ["N", 0.1686, 0.6651, 0.0152], ["N", 0.3361, 0.0014, 0.014], ["N", 0.1611, 0.1616, 0.0135], ["N", 0.3348, 0.5005, 0.0147], ["N", 0.4985, 0.8353, 0.0126], ["N", 0.4987, 0.3315, 0.013], ["N", 0.6663, 0.6665, 0.0152], ["N", 0.8335, 0.998, 0.0143], ["N", 0.6692, 0.1674, 0.0139], ["N", 0.8342, 0.5007, 0.0149], ["N", 0.9999, 0.8271, 0.0135], ["N", 0.0019, 0.3343, 0.0141], ["Ga", 0.1673, 0.6663, 0.057], ["Ga", 0.3343, 0.0003, 0.0564], ["Ga", 0.1656, 0.1656, 0.0562], ["Ga", 0.3336, 0.5003, 0.0567], ["Ga", 0.4999, 0.8338, 0.0557], ["Ga", 0.4998, 0.3332, 0.0562], ["Ga", 0.6669, 0.667, 0.0568], ["Ga", 0.8333, 0.9995, 0.0564], ["Ga", 0.667, 0.1666, 0.0563], ["Ga", 0.8337, 0.5005, 0.0568], ["Ga", 0.9999, 0.8325, 0.0564], ["Ga", 0.0002, 0.3335, 0.0566], ["N", 0.0, 0.5, 0.0703], ["N", 0.1667, 0.8333, 0.0703], ["N", 0.0, 0.0, 0.0703], ["N", 0.1667, 0.3333, 0.0703], ["N", 0.3333, 0.6667, 0.0703], ["N", 0.3333, 0.1667, 0.0703], ["N", 0.5, 0.5, 0.0703], ["N", 0.6667, 0.8333, 0.0703], ["N", 0.5, 0.0, 0.0703], ["N", 0.6667, 0.3333, 0.0703], ["N", 0.8333, 0.6667, 0.0703], ["N", 0.8333, 0.1667, 0.0703], ["Ga", 0.0, 0.5, 0.1128], ["Ga", 0.1667, 0.8333, 0.1128], ["Ga", 0.0, 0.0, 0.1128], ["Ga", 0.1667, 0.3333, 0.1128], ["Ga", 0.3333, 0.6667, 0.1128], ["Ga", 0.3333, 0.1667, 0.1128], ["Ga", 0.5, 0.5, 0.1128], ["Ga", 0.6667, 0.8333, 0.1128], ["Ga", 0.5, 0.0, 0.1128], ["Ga", 0.6667, 0.3333, 0.1128], ["Ga", 0.8333, 0.6667, 0.1128], ["Ga", 0.8333, 0.1667, 0.1128], ["N", 0.1667, 0.6667, 0.1267], ["N", 0.3333, 1.0, 0.1267], ["N", 0.1667, 0.1667, 0.1267], ["N", 0.3333, 0.5, 0.1267], ["N", 0.5, 0.8333, 0.1267], ["N", 0.5, 0.3333, 0.1267], ["N", 0.6667, 0.6667, 0.1267], ["N", 0.8333, 1.0, 0.1267], ["N", 0.6667, 0.1667, 0.1267], ["N", 0.8333, 0.5, 0.1267], ["N", 0.0, 0.8333, 0.1267], ["N", 1.0, 0.3333, 0.1267], ["Ga", 0.1667, 0.6667, 0.1691], ["Ga", 0.3333, 1.0, 0.1691], ["Ga", 0.1667, 0.1667, 0.1691], ["Ga", 0.3333, 0.5, 0.1691], ["Ga", 0.5, 0.8333, 0.1691], ["Ga", 0.5, 0.3333, 0.1691], ["Ga", 0.6667, 0.6667, 0.1691], ["Ga", 0.8333, 1.0, 0.1691], ["Ga", 0.6667, 0.1667, 0.1691], ["Ga", 0.8333, 0.5, 0.1691], ["Ga", 0.0, 0.8333, 0.1691], ["Ga", 1.0, 0.3333, 0.1691], ["N", 0.0, 0.5, 0.183], ["N", 0.1667, 0.8333, 0.183], ["N", 0.0, 0.0, 0.183], ["N", 0.1667, 0.3333, 0.183], ["N", 0.3333, 0.6667, 0.183], ["N", 0.3333, 0.1667, 0.183], ["N", 0.5, 0.5, 0.183], ["N", 0.6667, 0.8333, 0.183], ["N", 0.5, 0.0, 0.183], ["N", 0.6667, 0.3333, 0.183], ["N", 0.8333, 0.6667, 0.183], ["N", 0.8333, 0.1667, 0.183], ["Ga", 0.0, 0.5, 0.2255], ["Ga", 0.1667, 0.8333, 0.2255], ["Ga", 0.0, 0.0, 0.2255], ["Ga", 0.1667, 0.3333, 0.2255], ["Ga", 0.3333, 0.6667, 0.2255], ["Ga", 0.3333, 0.1667, 0.2255], ["Ga", 0.5, 0.5, 0.2255], ["Ga", 0.6667, 0.8333, 0.2255], ["Ga", 0.5, 0.0, 0.2255], ["Ga", 0.6667, 0.3333, 0.2255], ["Ga", 0.8333, 0.6667, 0.2255], ["Ga", 0.8333, 0.1667, 0.2255], ["N", 0.1667, 0.6667, 0.2394], ["N", 0.3333, 1.0, 0.2394], ["N", 0.1667, 0.1667, 0.2394], ["N", 0.3333, 0.5, 0.2394], ["N", 0.5, 0.8333, 0.2394], ["N", 0.5, 0.3333, 0.2394], ["N", 0.6667, 0.6667, 0.2394], ["N", 0.8333, 1.0, 0.2394], ["N", 0.6667, 0.1667, 0.2394], ["N", 0.8333, 0.5, 0.2394], ["N", 0.0, 0.8333, 0.2394], ["N", 1.0, 0.3333, 0.2394], ["H", 0.3333, 1.0, 0.2616], ["H", 0.1667, 0.1667, 0.2616], ["H", 0.3333, 0.5, 0.2616], ["H", 0.5, 0.8333, 0.2616], ["H", 0.6667, 0.6667, 0.2616], ["H", 0.6667, 0.1667, 0.2616], ["H", 0.8333, 0.5, 0.2616], ["H", 0.0, 0.8333, 0.2616], ["H", 1.0, 0.3333, 0.2616], ["O", 0.6685, 0.2969, 0.648], ["O", 0.7247, 0.647, 0.7011], ["O", 0.7158, 0.0294, 0.8178], ["Hf", 0.4563, 0.63, 0.7819], ["O", 0.6024, 0.3932, 0.8907], ["O", 0.8412, 0.1683, 0.9609], ["Hf", 0.4245, 0.2605, 0.7763], ["Al", 0.8539, 0.5202, 0.9435], ["O", 0.852, 0.6076, 0.808], ["Hf", 0.0909, 0.4974, 0.6803], ["Hf", 0.081, 0.7587, 0.7184], ["O", 0.2976, 0.1369, 0.9602], ["Al", 0.9598, 0.8281, 0.9303], ["Al", 0.6506, 0.1363, 0.6612], ["O", 0.5076, 0.5265, 0.9611], ["O", 0.6538, 0.6989, 0.7877], ["O", 0.7905, 0.8025, 0.8404], ["Al", 0.6606, 0.6818, 0.9428], ["Hf", 0.5678, 0.4896, 0.7227], ["Hf", 0.135, 0.2389, 0.8717], ["O", 0.3456, 0.1847, 0.6516], ["O", 0.6543, 0.997, 0.7546], ["O", 0.364, 0.3053, 0.7387], ["Al", 0.4248, 0.2851, 0.8936], ["O", 0.2688, 0.4407, 0.8607], ["Hf", 0.8956, 0.0082, 0.8315], ["O", 0.7966, 0.775, 0.9129], ["O", 0.1899, 0.8806, 0.6483], ["O", 0.672, 0.8119, 0.6485], ["O", 0.8854, 0.4524, 0.8484], ["O", 0.958, 0.4908, 0.6474], ["Hf", 0.1938, 0.9423, 0.8729], ["O", 0.2705, 0.9451, 0.7005], ["Al", 0.1276, 0.9219, 0.7887], ["O", 0.6384, 0.4238, 0.7586], ["O", 0.0303, 0.5115, 0.7996], ["O", 0.2423, 0.5735, 0.9065], ["O", 0.2226, 0.4686, 0.7117], ["O", 0.4013, 0.6288, 0.824], ["O", 0.5885, 0.0594, 0.6948], ["O", 0.1107, 0.3411, 0.6524], ["O", 0.2559, 0.0988, 0.792], ["O", 0.2095, 0.8322, 0.9621], ["O", 0.7069, 0.3569, 0.9614], ["O", 0.1348, 0.7782, 0.8065], ["Hf", 0.163, 0.6699, 0.9332], ["Hf", 0.9592, 0.1659, 0.6776], ["Al", 0.4703, 0.1409, 0.8256], ["O", 0.949, 0.5714, 0.6965], ["O", 0.2136, 0.6879, 0.7053], ["O", 0.0307, 0.1851, 0.9079], ["Hf", 0.3171, 0.6388, 0.8634], ["O", 0.3962, 0.1203, 0.9018], ["Al", 0.1419, 0.6726, 0.777], ["O", 0.7863, 0.9841, 0.8699], ["O", 0.5299, 0.638, 0.9129], ["O", 0.6837, 0.1424, 0.8959], ["O", 0.0043, 0.2542, 0.8408], ["O", 0.0407, 0.7709, 0.8601], ["O", 0.0024, 0.8655, 0.698], ["O", 0.5127, 0.8153, 0.871], ["Al", 0.6415, 0.9655, 0.7178], ["Hf", 0.3488, 0.5074, 0.9347], ["O", 0.8045, 0.1412, 0.6479], ["O", 0.1503, 0.8533, 0.7559], ["Hf", 0.8294, 0.4635, 0.7762], ["O", 0.3555, 0.9947, 0.8463], ["O", 0.9489, 0.3142, 0.6973], ["O", 0.8541, 0.6915, 0.6483], ["O", 0.9889, 0.0022, 0.6515], ["Al", 0.8047, 0.7373, 0.8061], ["O", 0.6705, 0.822, 0.9612], ["Hf", 0.4249, 0.4373, 0.8352], ["O", 0.2643, 0.8412, 0.9054], ["Hf", 0.1304, 0.1533, 0.9393], ["O", 0.9924, 0.9657, 0.9594], ["O", 0.5192, 0.0519, 0.9573], ["O", 0.0037, 0.5292, 0.9618], ["Hf", 0.6315, 0.0171, 0.8592], ["O", 0.0693, 0.0468, 0.8549], ["O", 0.1373, 0.1725, 0.6964], ["Al", 0.0117, 0.4163, 0.8318], ["O", 0.2948, 0.681, 0.653], ["O", 0.3287, 0.2543, 0.861], ["O", 0.992, 0.5966, 0.752], ["O", 0.2959, 0.6685, 0.7636], ["O", 0.1374, 0.5912, 0.8479], ["Hf", 0.17, 0.0154, 0.6745], ["O", 0.9848, 0.6805, 0.9239], ["Hf", 0.7925, 0.5068, 0.6686], ["Hf", 0.7159, 0.2007, 0.9387], ["O", 0.7989, 0.6436, 0.9596], ["O", 0.7994, 0.9815, 0.6992], ["O", 0.5, 0.3137, 0.8187], ["O", 0.9582, 0.9078, 0.7985], ["O", 0.3023, 0.6353, 0.9601], ["O", 0.6247, 0.19, 0.8461], ["Hf", 0.7341, 0.3413, 0.8767], ["O", 0.8331, 0.3924, 0.9158], ["O", 0.1216, 0.9756, 0.9144], ["O", 0.3879, 0.4275, 0.7909], ["O", 0.7958, 0.2782, 0.7834], ["O", 0.5888, 0.4794, 0.6433], ["Hf", 0.3764, 0.8644, 0.6785], ["O", 0.4167, 0.4168, 0.6892], ["O", 0.1899, 0.335, 0.9613], ["O", 0.6196, 0.3758, 0.6946], ["O", 0.4763, 0.8053, 0.7086], ["O", 0.5126, 0.1187, 0.7894], ["O", 0.4964, 0.9965, 0.6452], ["Al", 0.6666, 0.1004, 0.7837], ["Hf", 0.808, 0.819, 0.6761], ["Al", 0.3389, 0.6439, 0.7252], ["O", 0.4703, 0.5973, 0.7386], ["Al", 0.012, 0.6481, 0.8323], ["O", 0.3064, 0.3184, 0.9137], ["Hf", 0.6721, 0.757, 0.8785], ["Al", 0.2664, 0.3345, 0.7106], ["O", 0.5762, 0.5771, 0.8576], ["Hf", 0.3359, 0.0041, 0.9365], ["Al", 0.4886, 0.34, 0.6667]]}, "structure_after_r2scan": {"lattice_angstrom": [[9.567, 5.524, 0.0], [-9.567, 5.524, 0.0], [0.0, 0.0, 46.064]], "sites_fractional": [["Ga", 0.9944, 0.4984, 0.6082], ["Ga", 0.1652, 0.8358, 0.6086], ["Ga", 0.9972, 0.0, 0.6095], ["Ga", 0.1632, 0.3374, 0.6126], ["Ga", 0.3294, 0.6684, 0.6131], ["Ga", 0.3348, 0.1667, 0.6094], ["Ga", 0.5128, 0.5012, 0.6099], ["Ga", 0.6652, 0.8317, 0.6097], ["Ga", 0.4957, 0.9963, 0.6055], ["Ga", 0.6622, 0.3298, 0.6077], ["Ga", 0.8326, 0.6712, 0.6079], ["Ga", 0.8323, 0.1659, 0.6077], ["N", 0.1642, 0.6664, 0.596], ["N", 0.332, 0.0017, 0.5939], ["N", 0.1663, 0.1702, 0.5976], ["N", 0.3371, 0.5017, 0.5994], ["N", 0.4962, 0.8275, 0.5956], ["N", 0.4966, 0.3287, 0.5938], ["N", 0.6675, 0.6692, 0.594], ["N", 0.8323, 0.9995, 0.5951], ["N", 0.6659, 0.1647, 0.5939], ["N", 0.8282, 0.5, 0.595], ["N", 0.9998, 0.8371, 0.5945], ["N", 0.999, 0.3339, 0.595], ["Ga", 0.1671, 0.667, 0.5534], ["Ga", 0.3329, 0.0008, 0.5522], ["Ga", 0.1667, 0.1677, 0.554], ["Ga", 0.334, 0.5005, 0.5548], ["Ga", 0.4993, 0.8311, 0.5531], ["Ga", 0.4993, 0.3326, 0.5523], ["Ga", 0.6667, 0.667, 0.5525], ["Ga", 0.8331, 0.9994, 0.5529], ["Ga", 0.667, 0.1668, 0.5521], ["Ga", 0.8326, 0.5002, 0.5527], ["Ga", 0.0001, 0.8342, 0.5526], ["Ga", 0.0003, 0.3334, 0.5529], ["N", 0.0, 0.5, 0.5388], ["N", 0.1667, 0.8333, 0.5388], ["N", 0.0, 0.0, 0.5388], ["N", 0.1667, 0.3333, 0.5388], ["N", 0.3333, 0.6667, 0.5388], ["N", 0.3333, 0.1667, 0.5388], ["N", 0.5, 0.5, 0.5388], ["N", 0.6667, 0.8333, 0.5388], ["N", 0.5, 0.0, 0.5388], ["N", 0.6667, 0.3333, 0.5388], ["N", 0.8333, 0.6667, 0.5388], ["N", 0.8333, 0.1667, 0.5388], ["Ga", 0.0, 0.5, 0.4963], ["Ga", 0.1667, 0.8333, 0.4963], ["Ga", 0.0, 0.0, 0.4963], ["Ga", 0.1667, 0.3333, 0.4963], ["Ga", 0.3333, 0.6667, 0.4963], ["Ga", 0.3333, 0.1667, 0.4963], ["Ga", 0.5, 0.5, 0.4963], ["Ga", 0.6667, 0.8333, 0.4963], ["Ga", 0.5, 0.0, 0.4963], ["Ga", 0.6667, 0.3333, 0.4963], ["Ga", 0.8333, 0.6667, 0.4963], ["Ga", 0.8333, 0.1667, 0.4963], ["N", 0.1667, 0.6667, 0.4824], ["N", 0.3333, 1.0, 0.4824], ["N", 0.1667, 0.1667, 0.4824], ["N", 0.3333, 0.5, 0.4824], ["N", 0.5, 0.8333, 0.4824], ["N", 0.5, 0.3333, 0.4824], ["N", 0.6667, 0.6667, 0.4824], ["N", 0.8333, 1.0, 0.4824], ["N", 0.6667, 0.1667, 0.4824], ["N", 0.8333, 0.5, 0.4824], ["N", 0.0, 0.8333, 0.4824], ["N", 1.0, 0.3333, 0.4824], ["Ga", 0.1667, 0.6667, 0.44], ["Ga", 0.3333, 1.0, 0.44], ["Ga", 0.1667, 0.1667, 0.44], ["Ga", 0.3333, 0.5, 0.44], ["Ga", 0.5, 0.8333, 0.44], ["Ga", 0.5, 0.3333, 0.44], ["Ga", 0.6667, 0.6667, 0.44], ["Ga", 0.8333, 1.0, 0.44], ["Ga", 0.6667, 0.1667, 0.44], ["Ga", 0.8333, 0.5, 0.44], ["Ga", 0.0, 0.8333, 0.44], ["Ga", 1.0, 0.3333, 0.44], ["N", 0.0, 0.5, 0.4261], ["N", 0.1667, 0.8333, 0.4261], ["N", 0.0, 0.0, 0.4261], ["N", 0.1667, 0.3333, 0.4261], ["N", 0.3333, 0.6667, 0.4261], ["N", 0.3333, 0.1667, 0.4261], ["N", 0.5, 0.5, 0.4261], ["N", 0.6667, 0.8333, 0.4261], ["N", 0.5, 0.0, 0.4261], ["N", 0.6667, 0.3333, 0.4261], ["N", 0.8333, 0.6667, 0.4261], ["N", 0.8333, 0.1667, 0.4261], ["Ga", 0.0, 0.5, 0.3836], ["Ga", 0.1667, 0.8333, 0.3836], ["Ga", 0.0, 0.0, 0.3836], ["Ga", 0.1667, 0.3333, 0.3836], ["Ga", 0.3333, 0.6667, 0.3836], ["Ga", 0.3333, 0.1667, 0.3836], ["Ga", 0.5, 0.5, 0.3836], ["Ga", 0.6667, 0.8333, 0.3836], ["Ga", 0.5, 0.0, 0.3836], ["Ga", 0.6667, 0.3333, 0.3836], ["Ga", 0.8333, 0.6667, 0.3836], ["Ga", 0.8333, 0.1667, 0.3836], ["N", 0.1667, 0.6667, 0.3697], ["N", 0.3333, 1.0, 0.3697], ["N", 0.1667, 0.1667, 0.3697], ["N", 0.3333, 0.5, 0.3697], ["N", 0.5, 0.8333, 0.3697], ["N", 0.5, 0.3333, 0.3697], ["N", 0.6667, 0.6667, 0.3697], ["N", 0.8333, 1.0, 0.3697], ["N", 0.6667, 0.1667, 0.3697], ["N", 0.8333, 0.5, 0.3697], ["N", 0.0, 0.8333, 0.3697], ["N", 1.0, 0.3333, 0.3697], ["H", 0.3333, 1.0, 0.3475], ["H", 0.1667, 0.1667, 0.3475], ["H", 0.3333, 0.5, 0.3475], ["H", 0.5, 0.8333, 0.3475], ["H", 0.6667, 0.6667, 0.3475], ["H", 0.6667, 0.1667, 0.3475], ["H", 0.8333, 0.5, 0.3475], ["H", 0.0, 0.8333, 0.3475], ["H", 1.0, 0.3333, 0.3475], ["Ga", 0.0029, 0.5026, 0.0009], ["Ga", 0.1717, 0.8315, 0.0014], ["Ga", 0.9943, 0.9903, 0.9998], ["Ga", 0.1703, 0.3366, 0.0009], ["Ga", 0.3333, 0.666, 0.9996], ["Ga", 0.3308, 0.1662, 0.0002], ["Ga", 0.5031, 0.5037, 0.0005], ["Ga", 0.6674, 0.8339, 0.9991], ["Ga", 0.5056, 0.0063, 0.999], ["Ga", 0.671, 0.3367, 0.0004], ["Ga", 0.8287, 0.6634, 0.0003], ["Ga", 0.8388, 0.1671, 0.0003], ["N", 0.1697, 0.6662, 0.015], ["N", 0.3375, 0.0028, 0.0138], ["N", 0.1621, 0.163, 0.0134], ["N", 0.3362, 0.5019, 0.0145], ["N", 0.4995, 0.8364, 0.0124], ["N", 0.5003, 0.3331, 0.0128], ["N", 0.6678, 0.6678, 0.0151], ["N", 0.8347, 0.9994, 0.0141], ["N", 0.6708, 0.169, 0.0138], ["N", 0.8354, 0.5018, 0.0147], ["N", 0.001, 0.8282, 0.0133], ["N", 0.0034, 0.336, 0.0138], ["Ga", 0.1673, 0.6663, 0.0568], ["Ga", 0.3346, 0.0006, 0.0563], ["Ga", 0.1656, 0.1659, 0.0561], ["Ga", 0.3339, 0.5007, 0.0565], ["Ga", 0.4999, 0.8338, 0.0555], ["Ga", 0.5002, 0.3336, 0.0559], ["Ga", 0.667, 0.6671, 0.0566], ["Ga", 0.8333, 0.9997, 0.0562], ["Ga", 0.6671, 0.1667, 0.0562], ["Ga", 0.8338, 0.5007, 0.0566], ["Ga", 0.9998, 0.8323, 0.0562], ["Ga", 0.0004, 0.3338, 0.0563], ["N", 0.0, 0.5, 0.0703], ["N", 0.1667, 0.8333, 0.0703], ["N", 0.0, 0.0, 0.0703], ["N", 0.1667, 0.3333, 0.0703], ["N", 0.3333, 0.6667, 0.0703], ["N", 0.3333, 0.1667, 0.0703], ["N", 0.5, 0.5, 0.0703], ["N", 0.6667, 0.8333, 0.0703], ["N", 0.5, 0.0, 0.0703], ["N", 0.6667, 0.3333, 0.0703], ["N", 0.8333, 0.6667, 0.0703], ["N", 0.8333, 0.1667, 0.0703], ["Ga", 0.0, 0.5, 0.1128], ["Ga", 0.1667, 0.8333, 0.1128], ["Ga", 0.0, 0.0, 0.1128], ["Ga", 0.1667, 0.3333, 0.1128], ["Ga", 0.3333, 0.6667, 0.1128], ["Ga", 0.3333, 0.1667, 0.1128], ["Ga", 0.5, 0.5, 0.1128], ["Ga", 0.6667, 0.8333, 0.1128], ["Ga", 0.5, 0.0, 0.1128], ["Ga", 0.6667, 0.3333, 0.1128], ["Ga", 0.8333, 0.6667, 0.1128], ["Ga", 0.8333, 0.1667, 0.1128], ["N", 0.1667, 0.6667, 0.1267], ["N", 0.3333, 1.0, 0.1267], ["N", 0.1667, 0.1667, 0.1267], ["N", 0.3333, 0.5, 0.1267], ["N", 0.5, 0.8333, 0.1267], ["N", 0.5, 0.3333, 0.1267], ["N", 0.6667, 0.6667, 0.1267], ["N", 0.8333, 1.0, 0.1267], ["N", 0.6667, 0.1667, 0.1267], ["N", 0.8333, 0.5, 0.1267], ["N", 0.0, 0.8333, 0.1267], ["N", 1.0, 0.3333, 0.1267], ["Ga", 0.1667, 0.6667, 0.1691], ["Ga", 0.3333, 1.0, 0.1691], ["Ga", 0.1667, 0.1667, 0.1691], ["Ga", 0.3333, 0.5, 0.1691], ["Ga", 0.5, 0.8333, 0.1691], ["Ga", 0.5, 0.3333, 0.1691], ["Ga", 0.6667, 0.6667, 0.1691], ["Ga", 0.8333, 1.0, 0.1691], ["Ga", 0.6667, 0.1667, 0.1691], ["Ga", 0.8333, 0.5, 0.1691], ["Ga", 0.0, 0.8333, 0.1691], ["Ga", 1.0, 0.3333, 0.1691], ["N", 0.0, 0.5, 0.183], ["N", 0.1667, 0.8333, 0.183], ["N", 0.0, 0.0, 0.183], ["N", 0.1667, 0.3333, 0.183], ["N", 0.3333, 0.6667, 0.183], ["N", 0.3333, 0.1667, 0.183], ["N", 0.5, 0.5, 0.183], ["N", 0.6667, 0.8333, 0.183], ["N", 0.5, 0.0, 0.183], ["N", 0.6667, 0.3333, 0.183], ["N", 0.8333, 0.6667, 0.183], ["N", 0.8333, 0.1667, 0.183], ["Ga", 0.0, 0.5, 0.2255], ["Ga", 0.1667, 0.8333, 0.2255], ["Ga", 0.0, 0.0, 0.2255], ["Ga", 0.1667, 0.3333, 0.2255], ["Ga", 0.3333, 0.6667, 0.2255], ["Ga", 0.3333, 0.1667, 0.2255], ["Ga", 0.5, 0.5, 0.2255], ["Ga", 0.6667, 0.8333, 0.2255], ["Ga", 0.5, 0.0, 0.2255], ["Ga", 0.6667, 0.3333, 0.2255], ["Ga", 0.8333, 0.6667, 0.2255], ["Ga", 0.8333, 0.1667, 0.2255], ["N", 0.1667, 0.6667, 0.2394], ["N", 0.3333, 1.0, 0.2394], ["N", 0.1667, 0.1667, 0.2394], ["N", 0.3333, 0.5, 0.2394], ["N", 0.5, 0.8333, 0.2394], ["N", 0.5, 0.3333, 0.2394], ["N", 0.6667, 0.6667, 0.2394], ["N", 0.8333, 1.0, 0.2394], ["N", 0.6667, 0.1667, 0.2394], ["N", 0.8333, 0.5, 0.2394], ["N", 0.0, 0.8333, 0.2394], ["N", 1.0, 0.3333, 0.2394], ["H", 0.3333, 1.0, 0.2616], ["H", 0.1667, 0.1667, 0.2616], ["H", 0.3333, 0.5, 0.2616], ["H", 0.5, 0.8333, 0.2616], ["H", 0.6667, 0.6667, 0.2616], ["H", 0.6667, 0.1667, 0.2616], ["H", 0.8333, 0.5, 0.2616], ["H", 0.0, 0.8333, 0.2616], ["H", 1.0, 0.3333, 0.2616], ["O", 0.6597, 0.2919, 0.6483], ["O", 0.7378, 0.6485, 0.7003], ["O", 0.7268, 0.0358, 0.8174], ["Hf", 0.4806, 0.6363, 0.7814], ["O", 0.6103, 0.3965, 0.8901], ["O", 0.8455, 0.172, 0.9605], ["Hf", 0.4513, 0.2693, 0.7759], ["Al", 0.8565, 0.5214, 0.9427], ["O", 0.8739, 0.6142, 0.808], ["Hf", 0.1048, 0.5063, 0.6807], ["Hf", 0.1003, 0.7748, 0.7194], ["O", 0.301, 0.1403, 0.9602], ["Al", 0.9658, 0.8317, 0.9298], ["Al", 0.6552, 0.1362, 0.6613], ["O", 0.5109, 0.5292, 0.9608], ["O", 0.6779, 0.7039, 0.7873], ["O", 0.8035, 0.8059, 0.841], ["Al", 0.6639, 0.6844, 0.9422], ["Hf", 0.5832, 0.4899, 0.7219], ["Hf", 0.1488, 0.2425, 0.872], ["O", 0.3561, 0.1863, 0.6509], ["O", 0.6674, 0.9978, 0.7546], ["O", 0.3749, 0.3021, 0.7393], ["Al", 0.4337, 0.2878, 0.8934], ["O", 0.2807, 0.4413, 0.8591], ["Hf", 0.9059, 0.0133, 0.8326], ["O", 0.8022, 0.7795, 0.9129], ["O", 0.1864, 0.8861, 0.6464], ["O", 0.6815, 0.8162, 0.6485], ["O", 0.8972, 0.4523, 0.8484], ["O", 0.9633, 0.4901, 0.6477], ["Hf", 0.21, 0.9505, 0.8728], ["O", 0.2832, 0.9474, 0.699], ["Al", 0.1475, 0.9305, 0.7896], ["O", 0.6545, 0.4256, 0.7586], ["O", 0.0435, 0.5034, 0.7996], ["O", 0.2479, 0.5752, 0.9056], ["O", 0.2424, 0.4727, 0.71], ["O", 0.4126, 0.6327, 0.8224], ["O", 0.5978, 0.0584, 0.695], ["O", 0.1181, 0.3445, 0.6517], ["O", 0.2928, 0.0986, 0.7989], ["O", 0.2119, 0.8328, 0.9619], ["O", 0.7099, 0.3575, 0.9609], ["O", 0.1556, 0.7777, 0.8032], ["Hf", 0.1669, 0.6715, 0.9323], ["Hf", 0.9715, 0.1739, 0.6775], ["Al", 0.4622, 0.1334, 0.8236], ["O", 0.9687, 0.5847, 0.6965], ["O", 0.2314, 0.6938, 0.7068], ["O", 0.0374, 0.1892, 0.9074], ["Hf", 0.3305, 0.6391, 0.8621], ["O", 0.4044, 0.1234, 0.9024], ["Al", 0.1595, 0.6545, 0.7783], ["O", 0.7889, 0.9862, 0.8692], ["O", 0.5342, 0.64, 0.9125], ["O", 0.6901, 0.1445, 0.895], ["O", 0.0167, 0.2554, 0.841], ["O", 0.0619, 0.7817, 0.8579], ["O", 0.0128, 0.8674, 0.6967], ["O", 0.5197, 0.8158, 0.8702], ["Al", 0.6561, 0.968, 0.7178], ["Hf", 0.3527, 0.5098, 0.9339], ["O", 0.8121, 0.1487, 0.6482], ["O", 0.1445, 0.8921, 0.7533], ["Hf", 0.8489, 0.4691, 0.7756], ["O", 0.3745, 0.9873, 0.8476], ["O", 0.9645, 0.3226, 0.6978], ["O", 0.8636, 0.6967, 0.6478], ["O", 0.9956, 0.0081, 0.6511], ["Al", 0.8267, 0.745, 0.8069], ["O", 0.672, 0.8235, 0.9609], ["Hf", 0.4395, 0.4384, 0.8345], ["O", 0.2698, 0.8456, 0.9059], ["Hf", 0.1319, 0.1548, 0.939], ["O", 0.9954, 0.9672, 0.9591], ["O", 0.5235, 0.0546, 0.9574], ["O", 0.0063, 0.5325, 0.9615], ["Hf", 0.631, 0.0198, 0.858], ["O", 0.0797, 0.0502, 0.8561], ["O", 0.1474, 0.1767, 0.6958], ["Al", 0.024, 0.4172, 0.833], ["O", 0.2993, 0.6825, 0.653], ["O", 0.3404, 0.2518, 0.8603], ["O", 0.0187, 0.6089, 0.7527], ["O", 0.3137, 0.6664, 0.7632], ["O", 0.1507, 0.5952, 0.8471], ["Hf", 0.1789, 0.0187, 0.6736], ["O", 0.9885, 0.6829, 0.9231], ["Hf", 0.81, 0.5179, 0.6694], ["Hf", 0.7203, 0.2025, 0.9377], ["O", 0.8013, 0.6442, 0.9592], ["O", 0.8122, 0.987, 0.6991], ["O", 0.5189, 0.3204, 0.8186], ["O", 0.9796, 0.9171, 0.8009], ["O", 0.3046, 0.6364, 0.9596], ["O", 0.6264, 0.1924, 0.8451], ["Hf", 0.7389, 0.3411, 0.8754], ["O", 0.8372, 0.3935, 0.9153], ["O", 0.1285, 0.9794, 0.9144], ["O", 0.4114, 0.4343, 0.79], ["O", 0.8119, 0.283, 0.7806], ["O", 0.5987, 0.4821, 0.6429], ["Hf", 0.3915, 0.8646, 0.6795], ["O", 0.4334, 0.4082, 0.6893], ["O", 0.1945, 0.3373, 0.9609], ["O", 0.6413, 0.3795, 0.6951], ["O", 0.4941, 0.8054, 0.7085], ["O", 0.5315, 0.1251, 0.7884], ["O", 0.5022, 0.9948, 0.6453], ["Al", 0.6826, 0.1055, 0.7833], ["Hf", 0.8197, 0.8247, 0.6759], ["Al", 0.3554, 0.6445, 0.725], ["O", 0.4867, 0.5977, 0.7381], ["Al", 0.0325, 0.656, 0.8313], ["O", 0.3107, 0.3195, 0.9126], ["Hf", 0.6805, 0.7637, 0.878], ["Al", 0.2815, 0.3345, 0.7103], ["O", 0.5833, 0.5836, 0.8571], ["Hf", 0.3392, 0.0067, 0.937], ["Al", 0.5105, 0.3356, 0.6657]]}, "definitions": "The barrier for holes is the channel's valence edge less the insulator's, and that for electrons is the insulator's conduction edge less the channel's. By our own rule, the glass's valence edge passes over one filled level for every 20 anions, which in oxides usually puts it 0.2 to 0.7 eV under the highest, and with nitrogen can put it further. Its conduction edge passes over up to as many empty levels that are spread over fewer than ten atoms.", "run_times": ["r²SCAN and HSE06 on the channel's crystal (4 atoms): 11 s on 16 vCPUs (Intel Xeon).", "melt, quench and vibrations of the glass with PET-MAD, 6 runs (112 atoms): 1,629 to 2,533 s each on 4 vCPUs (AMD EPYC).", "r²SCAN relaxation of the glass in the DFT code, 6 runs (112 atoms): 223 to 724 s each on 16 vCPUs (AMD EPYC, Intel Xeon).", "levels of the glass in the DFT code, once with HSE06 and twice with dielectric-dependent PBE0, 6 runs (112 atoms): 414 to 774 s each on 16 vCPUs (AMD EPYC, Intel Xeon).", "melt and quench of the insulator on the channel with PET-MAD, 10 runs (289 atoms): 720 to 1,611 s each on 16 vCPUs (AMD EPYC, Intel Xeon).", "r²SCAN relaxation of the stack in the DFT code, 10 runs (379 atoms): 372 to 652 s each on 16 vCPUs (AMD EPYC, Intel Xeon)."]}